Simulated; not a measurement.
{"formula": "V3Co", "space_group": "Pm-3n", "property": "thermal expansion", "method": {"name": "the quasi-harmonic approximation to first order (Grüneisen's relation), by finite displacements in r²SCAN", "program": "The DFT code for the forces and stresses, with our own scripts for the phonons and their sums", "known_error": "In our test of r²SCAN on 24 metals, mostly elements, the mean coefficient near 300 K was typically 10% from the measured one, and nine in ten were within 27%."}, "notes": ["The phonons are frozen waves at 3 special wavevectors, in supercells of up to 16 atoms, with the crystal pulled and pushed by up to 0.8%.", "The modes and the stiffness are kept as at 0 K, so above 300 K a real crystal's coefficient usually rises further than these do.", "The full quasi-harmonic approximation, which lets the crystal soften as it swells and here, as a simplification, takes each frequency as a straight line in the strain, is no surer than the first order.", "In our test, a finer set of wavevectors typically moved the Grüneisen parameter of a group of modes by under 0.1, but by up to 0.4, and its mean frequency by up to 6%.", "The listed modes are at the volume of 0 K, and their Grüneisen parameters are for pressure from all sides. A single mode's is less sure than a group's, above all at a low frequency.", "Left out are defects, melting and other changes of phase, and any anharmonicity beyond the modes' shift with strain.", "In our test the first-order coefficient in plain r²SCAN was 15% too low for Ti, and 11% for Cu.", "A mean coefficient is over the directions, and at one temperature unless a range is named. The bulk moduli are Reuss's bound. Those at 0 and 300 K are the static lattice's at those temperatures' volumes, so they have only the softening that comes from swelling. The modes are grouped by frequency, and their Grüneisen parameters are weighted by heat capacity. Those, the thermal pressures and any compliances are at the volume of 0 K with zero-point motion, and the mean coefficient is the thermal pressure over three times the modulus there."], "values": {"mean_linear_expansion_at_300_K_1e-6_per_K": 6.7, "mean_linear_expansion_by_temperature_1e-6_per_K": {"100 K": 3.2, "200 K": 5.9, "300 K": 6.7, "400 K": 7.1, "500 K": 7.3, "700 K": 7.5, "1000 K": 7.7, "1300 K": 7.8}, "mean_linear_expansion_from_300_to_1000_K_1e-6_per_K": 7.4, "fully_quasi_harmonic_expansion_at_300_K_1e-6_per_K": 6.9, "electrons_part_of_expansion_1e-6_per_K": 0.1, "mean_gruneisen_parameter_at_300_K": 1.46, "mean_frequency_by_third_of_the_modes_cm-1": {"lowest": 174, "middle": 226, "highest": 295}, "gruneisen_parameter_by_third_of_the_modes": {"lowest": 1.2, "middle": 1.5, "highest": 1.6}, "part_of_mean_expansion_by_third_of_the_modes_1e-6_per_K": {"lowest": 2.0, "middle": 2.3, "highest": 2.3}, "thermal_pressure_at_300_K_MPa_per_K": 4.5, "zero_point_swelling_percent_of_volume": 0.38, "volume_at_300_K_Å3_per_atom": 12.38, "density_at_300_K_g_per_cm3": 7.1, "static_bulk_modulus_GPa": 227, "bulk_modulus_at_0_K_GPa": 224, "bulk_modulus_at_300_K_GPa": 221, "heat_capacity_at_constant_pressure_at_300_K_J_per_K_mol_atoms": 23.1, "specific_heat_at_300_K_J_per_g_K": 0.437, "electrons_part_of_heat_capacity_J_per_K_mol_atoms": 0.5, "calculated_wavevectors": [{"at": "X", "percent_of_zone": 25.0, "modes_as_cm-1_and_gruneisen_parameter": [[117, 1.1], [117, 1.1], [136, 0.9], [136, 0.9], [179, 0.97], [179, 0.97], [209, 1.55], [209, 1.55], [213, 1.52], [213, 1.52], [219, 1.31], [219, 1.31], [234, 1.78], [234, 1.78], [255, 1.53], [255, 1.53], [257, 1.25], [257, 1.25], [270, 1.95], [270, 1.95], [311, 1.82], [311, 1.82], [362, 1.59], [362, 1.59]]}, {"at": "M", "percent_of_zone": 50.0, "modes_as_cm-1_and_gruneisen_parameter": [[159, 1.2], [160, 1.1], [160, 1.1], [167, 1.1], [180, 1.48], [180, 1.21], [191, 1.44], [191, 1.44], [219, 1.22], [221, 1.74], [221, 1.54], [227, 1.29], [227, 1.29], [237, 1.55], [237, 1.55], [253, 1.73], [254, 1.94], [274, 1.7], [274, 1.63], [291, 1.61], [291, 1.61], [299, 1.76], [299, 1.76], [366, 1.61]]}, {"at": "R", "percent_of_zone": 25.0, "modes_as_cm-1_and_gruneisen_parameter": [[186, 1.46], [186, 1.46], [186, 1.46], [186, 1.46], [186, 1.46], [186, 1.46], [202, 1.27], [202, 1.27], [202, 1.27], [202, 1.27], [213, 1.52], [213, 1.52], [213, 1.52], [213, 1.52], [213, 1.52], [213, 1.52], [287, 1.61], [287, 1.61], [293, 1.67], [293, 1.67], [293, 1.67], [293, 1.67], [293, 1.67], [293, 1.67]]}]}, "structure": {"cell": {"a": 4.616}, "sites": [["V", "6c", 0.25, 0, 0.5], ["Co", "2a", 0, 0, 0]], "relaxed_in": "r²SCAN", "starting_structure": "a calculated one from the Materials Project"}, "ground_state": {"method": "r²SCAN", "program": "dft", "energy_above_hull_meV_per_atom": 0, "magnetic_order": "none"}, "notes_on_the_results": {"notes": ["The wavevectors were chosen by the learned potentials PET-OMAD and PET-MAD, which give 7.2 and 6.7 × 10⁻⁶/K for the mean coefficient, on structures that the potentials relaxed and DFT didn't. In our tests such a set typically missed a denser one's mean coefficient by 1%, and one time in ten by 4%.", "No mode at these wavevectors has a negative Grüneisen parameter.", "In DFT the crystal has no imaginary mode at the wavevectors that were calculated for these numbers, near the volume that zero-point motion gives it. The electrons are smeared by 0.25 eV, which can hide an instability that comes from states near the Fermi level. The crystal is stable throughout the zone in the learned potentials PET-OMAD, PET-MAD and PET-OMat, on structures that the potentials relaxed and DFT didn't.", "A separate calculation of its harmonic spectrum, by frozen waves, found no imaginary mode at its own wavevectors."]}, "run_times": {"this_property": ["The learned potential PET-OMAD, relaxation, and quasi-harmonic phonons in supercells (8-atom unit cell): 68 s on 4 vCPUs (AMD EPYC).", "The learned potential PET-MAD, relaxation, and quasi-harmonic phonons in supercells (8-atom unit cell): 74 s on 4 vCPUs (AMD EPYC).", "The learned potential PET-OMat, relaxation, and quasi-harmonic phonons in supercells (8-atom unit cell): 68 s on 4 vCPUs (AMD EPYC).", "r²SCAN single point, 6 runs (8 atoms, 11×11×11 k-mesh): 11 to 15 s each on 4 vCPUs (AMD EPYC), summing to 75 s.", "r²SCAN single point, 12 runs (16 atoms): from 22 s to 34 s (both of those: 147 k-points) on 16 vCPUs (AMD EPYC), summing to 5.5 min.", "Together these used 1.8 vCPU-hours."]}}